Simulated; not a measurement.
{"formula": "AgMg2GaS4", "space_group": "I-42m", "property": "orbital make-up of the electronic states", "method": {"name": "r²SCAN, with Löwdin's projections of the states", "program": "our DFT code", "known_error": "In our tests on 61 crystals, our DFT code and VASP agreed within 0.05 eV on a centre and 1 point on a share nine times in ten, but another choice of orbitals often changes a share by 10 to 60% of itself, and typically moves a centre by 0.1 eV, or by 0.3 for an early metal's d and 0.7 for a metal's p."}, "notes": ["Our DFT code projects the states on free atoms' orbitals, made orthogonal by Löwdin's method, and our own script averages over energy, so counts and shares are approximate.", "A shell's centre is the mean energy of the middle 80% of its filled states, over all its element's atoms, and its marks are the means around their 10% and 90% points. Its count includes its share of the bonds, so a formally empty shell has one too.", "Energies are from the valence-band top, and states are counted down to −12 eV, or −17 for Ga 4s, Ga 4p and S 3p. A shell may have gaps between its marks, so its centre is a mean and needn't be a level. Weight in a distant band can pull a mark far out, and the centre too.", "The shares of the highest filled and the lowest empty state are means over any states that are degenerate with them. Those within 0.3 eV can differ, since a flatter band nearby can outweigh that state.", "The remaining notes are on the crystal's structure and ground state.", "r²SCAN puts Cu's and Ag's filled d levels too high, so such a compound's gap is typically 0.6 to 1.1 eV too narrow, and can close."], "caution": "Some of these results are doubtful; see the notes after them.", "values": {"filled_shells": {"Ag 4d": {"electrons_per_atom": 9.9, "centre_eV": -2.4, "lower_mark_eV": -3.6, "upper_mark_eV": -0.6}, "Ga 4s": {"electrons_per_atom": 0.9, "centre_eV": -7.84, "lower_mark_eV": -13.0, "upper_mark_eV": -5.2}, "Ga 4p": {"electrons_per_atom": 1.7, "centre_eV": null, "lower_mark_eV": null, "upper_mark_eV": -1.9}, "S 3p": {"electrons_per_atom": 5.1, "centre_eV": -2.36, "lower_mark_eV": -4.4, "upper_mark_eV": -0.5}}, "shares_within_0.3_eV_of_the_valence_band_top_percent": {"S 3p": 67, "Ag 4d": 28, "the rest": 4}, "shares_within_0.3_eV_of_the_conduction_band_bottom_percent": {"Ga 4s": 15, "S 3p": 9, "Ga 4p": 1, "Ag 4d": 1, "the rest": 75}, "shares_of_the_highest_filled_state_percent": {"S 3p": 67, "Ag 4d": 29, "the rest": 4}, "shares_of_the_lowest_empty_state_percent": {"Ga 4s": 15, "S 3p": 4, "Ag 4d": 1, "the rest": 80}}, "structure": {"cell": {"a": 5.737, "c": 10.746}, "sites": [["Ag", "2a", 0, 0, 0], ["Mg", "4d", 0, 0.5, 0.25], ["Ga", "2b", 0, 0, 0.5], ["S", "8i", 0.2286, 0.2286, 0.3763]], "relaxed_in": "r²SCAN", "starting_structure": "a calculated one from the Alexandria database"}, "ground_state": {"method": "r²SCAN", "program": "our DFT code", "energy_above_hull_meV_per_atom": 12, "magnetic_order": "none"}, "notes_on_the_results": {"notes": ["Part of Ga 4p lies far down, among the s bands, which pull its lower mark down to −12.1 eV, and can pull its centre too, which comes out at −6.30 eV, so neither is given as a value.", "The rest of the states lies in shells that aren't named, such as most elements' outer s, or in no orbital, as between the atoms. At the conduction-band bottom it is so large that the named shells are a poor description. Most metals' empty p shells aren't projected on, so their neighbours' counts and shares take in part of that weight."]}, "run_times": {"this_property": ["Our DFT code, r²SCAN single point with density of states (8 atoms, 5×5×5 k-mesh, 11×11×11 k-mesh for the density of states): 6 s on 16 vCPUs (AMD EPYC)."]}}